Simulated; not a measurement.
{"formula": "Mg2GeSe4", "space_group": "Pnma", "property": "point defect", "of": {"defect": "Se vacancy", "site": ["Se", "8d", 0.168, 0.5157, 0.2458]}, "method": {"name": "r²SCAN supercell at one k-point, searched from several starting structures in PBEsol, corrected for its size, and set against HSE06's band edges", "program": "VASP 6.6.1, with our DFT code for the band edges and the permittivity, and pydefect 0.10.1 for the correction", "known_error": "Seven anion vacancies' levels were 0.6 eV from measured ones on average; formation energies were 0.5 eV off for Schottky and Frenkel pairs, nearly all in halides, and a like calculation of neutral oxygen vacancies was 0.8 eV off."}, "notes": ["Charges from +2 to 0 were calculated, in a supercell of 56 atoms whose images lie 10.1 Å apart. There, at one mean-value k-point, away from Γ, VASP relaxed nine defect structures with PBEsol, and then, with r²SCAN, the best at each charge that the defect held. A relaxation stops, often at its first step in the second functional, once it is predicted to gain under 4 meV more in the first or 8 meV in the second, and that gain is counted. One that runs out of steps may have up to 50 meV left. The size correction (after Kumagai and Oba) uses a static permittivity of 9.8 to 11.5 by axis. Of three sites it is on the one that is lowest at a charge of +2, by 0.10 and 0.21 eV in PBEsol. Its other charges were started only there, and on another site its levels may differ.", "The remaining notes are on the crystal's structure and ground state.", "The gap in r²SCAN is typically 20 to 30% too narrow, by our tests."], "caution": "Some of these results are doubtful; see the notes after them.", "values": {"host_band_gap_eV": 2.43, "stable_charges": [2, 1, 0], "further_charges_may_be_stable": true, "transition_levels": [{"charges": "+2/+1", "above_valence_band_eV": 0.71, "below_conduction_band_eV": 1.72}, {"charges": "+1/0", "above_valence_band_eV": 0.77, "below_conduction_band_eV": 1.66}], "formation_energy_with_fermi_level_at_valence_band_top_eV": {"+2": -0.06, "+1": 0.65, "0": 1.41}, "formation_energy_with_fermi_level_in_mid_gap_eV": 1.41, "growth_for_these_energies": {"favours_the_defect": "most", "chemical_potentials_from_elements_at_0_K_eV": {"Se": -0.53}, "in_equilibrium_with": ["elemental Ge", "solid MgSe from the Materials Project"]}, "opposite_growth": {"chemical_potentials_from_elements_at_0_K_eV": {"Se": 0.0}, "in_equilibrium_with": ["elemental Se"], "adds_to_formation_energy_eV": 0.53}, "unpaired_electrons": {"+2": 0, "+1": 1, "0": 0}, "capture_of_a_carrier": {"charge_before": 1, "captures": "electron", "zero_phonon_line_eV": 1.66, "relaxation_energy_eV": 0.9, "mean_phonon_energy_meV": 25, "huang_rhys_factor": 36.4, "classical_barrier_to_nonradiative_capture_eV": 0.16, "emission_peak_if_radiative_eV": 0.76, "emission_width_at_300_K_eV": 0.53}}, "structure": {"cell": {"a": 13.503, "b": 7.856, "c": 6.341}, "sites": [["Mg", "4a", 0, 0, 0], ["Mg", "4c", 0.2312, 0.25, 0.4968], ["Ge", "4c", 0.4116, 0.25, 0.9108], ["Se", "4c", 0.0709, 0.25, 0.748], ["Se", "4c", 0.4073, 0.25, 0.2787], ["Se", "8d", 0.168, 0.5157, 0.2458]], "relaxed_in": "r²SCAN", "starting_structure": "a calculated one from the Materials Project"}, "ground_state": {"method": "r²SCAN", "program": "our DFT code", "energy_above_hull_meV_per_atom": 0, "magnetic_order": "none"}, "notes_on_the_results": {"notes": ["Aligned by the mean electrostatic potential, HSE06's valence-band top lies 0.34 eV below r²SCAN's, and its conduction-band bottom 0.22 eV above r²SCAN's, whose gap is 1.87 eV with the supercell's settings. Unless it is said below, a deep level stays put while those edges move, so its depth changes by that edge's shift.", "At a charge of +2, its nearest Ge (at first 2.38 Å away) moves about 0.6 Å outwards, and its 3 nearest Mg (at first 2.76 to 2.78 Å away) move about 0.3 Å outwards. At a charge of +1, with one unpaired electron and 58% of the atoms' spin on one Ge and one Se, its nearest Ge (at first 2.38 Å away) moves about 0.05 Å inwards, and its 3 nearest Mg (at first 2.76 to 2.78 Å away) move about 0.3 Å outwards. At a charge of 0, its nearest Ge (at first 2.38 Å away) moves about 0.5 Å inwards, and its 3 nearest Mg (at first 2.76 to 2.78 Å away) move about 0.25 Å outwards.", "At a charge of +1 the defect can capture an electron from the conduction-band bottom, which frees 1.66 eV. The atoms then move, by 4.3 amu^½ Å in mass-weighted distance, and give 0.90 eV to phonons, so the emission peaks at 0.76 eV. Of that relaxation, 0.12 eV is the correction for the cell's size, mostly for the ions' polarisation beyond it. The motion and its forces are only those within the cell. By the forces that set off that motion, the phonons' mean energy is 25 meV, and so the Huang–Rhys factor is 36. That makes the band 0.35 eV wide at half its height in the cold, and 0.53 eV at 300 K. The two states' parabolas cross 0.16 eV up, which is the classical barrier to capture without light. Any error in HSE06's gap passes into these energies. Stiff modes rule the phonons' mean energy, so the Huang–Rhys factor is a lower bound. In our tests in GaN, this method's emission peaks were 0.15 to 0.9 eV too low.", "No run was made at a negative charge, since the search stops where PBEsol shows no level of the defect's own for more electrons, so such a state isn't ruled out.", "A separate search, for the crystal's doping limits, found this defect lower, with a formation energy at the valence-band top of 6.04 eV at a charge of −2, though perhaps on another site. So a stable charge or a level may be missing or wrong here.", "With the Fermi level less than 0.03 eV above the valence-band top its energy is below zero, so it would form until it had pushed the Fermi level back.", "The charge +1 is stable by only 0.03 eV, which is within this method's error, so it may not be stable at all. HSE06 often makes so wide a gap too narrow, by a few tenths of an eV or, in the widest, by over 2 eV, so levels may lie further from one edge or both than is given, and one just inside the true gap may be missed. The edges' error also passes into the formation energies of charged states, and of those with a shallow or localised carrier.", "The remaining notes are on the crystal's structure and ground state.", "Learned potentials relaxed some other structures of this formula and put them higher, and DFT didn't calculate them, so one may still be lower."]}, "run_times": {"this_property": ["Our DFT code, r²SCAN single point (28 atoms, 18 k-points): 24 s on 4 vCPUs (AMD EPYC).", "Our DFT code, HSE06 single point with band energies (28 atoms, 18 k-points, bands at 1 k-point): 2.7 min on 32 vCPUs (AMD EPYC).", "Our DFT code, r²SCAN single point with band energies (28 atoms, 32 k-points, bands at 4 k-points): 13 s on 16 vCPUs (AMD EPYC).", "Our DFT code, r²SCAN DFPT Γ-point phonons, permittivity and Born charges with their ground state (28 atoms, 24 k-points, further k-points of its own for the field's response): 5.5 min on 16 vCPUs (AMD EPYC).", "pydefect, finite-size charge corrections, 9 runs: 2 to 4 s each on 4 vCPUs, summing to 23 s.", "Its runs, timed or not, include those on the perfect crystal, and any on an element, but not those behind its hull of competing phases."]}}